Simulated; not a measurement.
{"formula": "Ni3(BO3)2", "space_group": "Pnnm", "property": "magnetic ordering temperature, exchange couplings and magnons", "method": {"name": "r²SCAN+U (U = 2.4 eV on Ni) fit to collinear orders' energies, with a classical Monte Carlo", "program": "The DFT code and UppASD 6.0.2", "known_error": "On oxides and fluorides with a U it was mostly too low, and came within a quarter of the measured ordering temperature for 7 of 9 in our first test but only 1 of 11 in a second, where it gave 0.1 to 2 times the measured one, and it was far too high for a ferromagnetic iodide."}, "notes": ["The couplings are from the energies of collinear orders, with the relaxed crystal held. 24 runs were made, in cells of up to 44 atoms. The k-meshes have 24 to 48 points.", "The magnons are from linear spin-wave theory without anisotropy.", "The Curie–Weiss temperature is much rougher than an ordering temperature, and can have the wrong sign where couplings compete.", "A coupling's neighbours are the number of such pairs that an atom of its first site has, on average.", "With the same couplings, quantum spins S would have mean-field and Curie–Weiss temperatures (S + 1)/S times as large as these classical ones.", "With a U the couplings and magnons may still be too strong. Classical spins order too low, which can hide that in the temperature.", "An element's sites are numbered as they come in the structure.", "The remaining notes are on the crystal's structure and ground state.", "In our tests on oxides of divalent Mn or Ni, the gap in r²SCAN with a U was mostly too narrow, by up to 1.8 eV.", "r²SCAN+U can choose the wrong magnetic order, or give one to a crystal that really has none."], "caution": "Some of these results are doubtful; see the notes after them.", "values": {"neel_temperature_K": 25, "mean_field_temperature_K": 39, "curie_weiss_temperature_K": 2.5, "model_keeps_the_order": true, "magnon_bandwidth_meV": 17, "fastest_magnon_speed_km_per_s": 2.8, "slowest_magnon_speed_km_per_s": 2.3, "mean_spins_with_what_they_induce_μB": {"Ni1": 2.0, "Ni2": 2.0}, "chief_couplings": [{"pair": "Ni2–Ni2", "distance_Å": 3.05, "neighbours": 1, "spins": "parallel", "J_meV": -1.74}, {"pair": "Ni2–Ni2", "distance_Å": 3.68, "neighbours": 4, "spins": "half opposed", "J_meV": 0.34}, {"pair": "Ni2–Ni2", "distance_Å": 5.26, "neighbours": 1, "spins": "opposed", "J_meV": -3.69}, {"pair": "Ni2–Ni2", "distance_Å": 5.41, "neighbours": 2, "spins": "opposed", "J_meV": -1.07}, {"pair": "Ni1–Ni2", "distance_Å": 3.11, "neighbours": 4, "spins": "parallel", "J_meV": 2.12}, {"pair": "Ni1–Ni2", "distance_Å": 3.45, "neighbours": 4, "spins": "half opposed", "J_meV": 0.5}, {"pair": "Ni1–Ni2", "distance_Å": 5.44, "neighbours": 4, "spins": "opposed", "J_meV": -0.61}, {"pair": "Ni1–Ni2", "distance_Å": 6.11, "neighbours": 4, "spins": "half opposed", "J_meV": -0.22}]}, "measured": ["The measured magnetic order is antiferromagnetic, at 6 K, by neutron diffraction, on a powder (quoted by Pisarev et al., arXiv:1509.00344, 2015).", "The measured Néel temperature is 46 K, by magnetisation measurements, on a single crystal (quoted by Pisarev et al., arXiv:1509.00344, 2015).", "A real order can be non-collinear, or repeat over a longer distance than any of the few arrangements that are calculated.", "Measured: Curie-Weiss temperature -5 K (kotoite, polycrystal, magnetic susceptibility).", "Measured: Néel temperature 49 K (kotoite, polycrystal, susceptibility maximum, magnetic susceptibility).", "Measured: Néel temperature 49 K (orthorhombic)."], "structure": {"cell": {"a": 4.467, "b": 5.408, "c": 8.312}, "sites": [["Ni", "2a", 0, 0, 0], ["Ni", "4f", 0, 0.5, 0.1838], ["B", "4g", 0.4577, 0.254, 0], ["O", "4g", 0.2468, 0.6763, 0], ["O", "8h", 0.2007, 0.702, 0.3598]], "relaxed_in": "r²SCAN+U (U = 2.4 eV on Ni)", "starting_structure": "a measured one from the Crystallography Open Database"}, "ground_state": {"method": "r²SCAN+U", "program": "dft", "energy_above_hull_meV_per_atom": 0, "magnetic_order": "antiferromagnetic"}, "notes_on_the_results": {"notes": ["They are fitted to E = −Σ J e·e over pairs of unit vectors, so a positive J favours parallel spins. There are 16 couplings, out to 6.2 Å, which take in those of longer bonds. Of the couplings, 8 are too small to tell from none, and taken as none. The fit has no separate term for one bond within that reach. The fit misses the energies by 0.29 meV per spin, where those energies span 9.8 meV per spin. So large a misfit could hide weak couplings that matter, so the results are rough.", "All of one atom's couplings add up to: Ni1 +10.9, Ni2 +9.55 meV. In such a sum each counts as positive where it favours this order. In the model, parallel spins lie 4.7 meV per spin above this order, with the structure held.", "In the model this order is stable against every small turn, so no spiral, canting or other order lies lower."]}, "run_times": {"this_property": ["r²SCAN+U single point, 18 runs (44 atoms, spin-polarised): from 21 s to 76 s (both of those: 32 k-points) on 16 vCPUs, summing to 13 min.", "r²SCAN+U single point, 6 runs (22 atoms, 48 k-points, spin-polarised): 26 to 48 s each on 4 vCPUs, summing to 3.7 min.", "UppASD, classical Heisenberg Monte Carlo temperature scan with the model's ground state and spin waves (12 spins and 96 couplings per cell, supercells of some thousands of spins): 31 s on 16 vCPUs (AMD EPYC).", "Together these used 3.9 vCPU-hours."]}}